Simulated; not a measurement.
{"formula": "Li3SmSb2", "space_group": "P-3m1", "property": "Raman spectrum", "method": {"name": "harmonic modes at Γ, from force constants by perturbation theory in r²SCAN", "program": "Our DFT code, with our own scripts for the modes and their symmetries", "known_error": "In our tests on 8 metals, half of 23 measured Raman lines were met within 2.1%, but three were 13 to 15% off."}, "notes": ["Only a few kinds of bond are examined in naming a mode's motion, so it may also stretch others.", "The lines' areas aren't calculated.", "The k-points can move a metal's low modes far: in our tests a denser mesh raised one by half in one metal, and made a large imaginary one real in another.", "Our tests of these vibrations against measurement had no crystal with a partly filled 4f shell in the core.", "The values leave out spin–orbit coupling.", "The remaining notes are on the crystal's structure and ground state.", "Sm is calculated as trivalent, with its 4f electrons held in the core, so their moment and levels are left out. Its PAW file is pslibrary's, regenerated with an added f projector that was set by agreement with VASP.", "The ground state's values with spin–orbit coupling are our DFT code's without it, plus the changes that VASP finds in r²SCAN, since our DFT code can't add it with our PAW files that hold 4f electrons in the core."], "caution": "Some of these results are doubtful; see the notes after them.", "structure": {"cell": {"a": 4.567, "c": 7.279}, "sites": [["Li", "1a", 0, 0, 0], ["Li", "2d", "1/3", "2/3", 0.1463], ["Sm", "1b", 0, 0, 0.5], ["Sb", "2d", "1/3", "2/3", 0.7526]], "relaxed_in": "r²SCAN", "starting_structure": "a calculated one from the Materials Project"}, "values": {"lines_allowed_by_symmetry": 4, "strongest_line_cm-1": null, "strongest_line_percent_of_area": null, "strongest_line_efficiency_1e-9_per_cm_per_sr": null, "total_efficiency_1e-9_per_cm_per_sr": null, "lines": [{"frequency_cm-1": 94, "symmetry": "Eg", "kinetic_energy_and_motion": "Sb 97%"}, {"frequency_cm-1": 124, "symmetry": "A1g", "kinetic_energy_and_motion": "Sb 100%"}, {"frequency_cm-1": 279, "symmetry": "A1g", "kinetic_energy_and_motion": "Li 100%; stretches Li–Sb"}, {"frequency_cm-1": 370, "symmetry": "Eg", "kinetic_energy_and_motion": "Li 97%; stretches Li–Sb"}], "optical_modes_by_where_symmetry_allows_them": {"Raman": "2A1g + 2Eg", "infrared": "3A2u + 3Eu"}}, "ground_state": {"method": "r²SCAN", "program": "our DFT code", "energy_above_hull_meV_per_atom": 0, "magnetic_order_without_4f_moments": "none"}, "notes_on_the_results": {"notes": ["In r²SCAN the crystal has no gap, so any laser would be in resonance.", "A separate calculation of its harmonic spectrum, by frozen waves, found no imaginary mode at its own wavevectors.", "The remaining notes are on the crystal's structure and ground state.", "The ground state's bands, in r²SCAN, touch or overlap only slightly, and that functional can close a real gap."]}, "run_times": {"this_property": ["Our DFT code, r²SCAN DFPT Γ-point phonons with their ground state (6 atoms, 847 k-points): 2.2 min on 16 vCPUs (Intel Xeon)."]}}